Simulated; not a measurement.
{"formula": "NbVO4", "space_group": "P2_1/c", "property": "refractive index and optical absorption", "method": {"name": "r²SCAN+U by independent particles, moved to HSE06's gap, without excitons, local fields, phonons or spin–orbit coupling", "program": "dft", "known_error": "We have no test on magnets, and in our tests on 54 other crystals with direct gaps over 1.2 eV, it missed the refractive index measured below the gap by 3% on average."}, "notes": ["In a magnet one shift for all transitions is crude, and those within an ion's own shell, which colour many such crystals, are missing.", "The onsets share the error of HSE06's gap. In our tests on seven magnetic oxides of Ti or V, HSE06's gap was 0.9 to 2.2 eV wider than the measured one.", "The remaining notes are on the crystal's structure and ground state.", "In our tests on oxides, the gap in r²SCAN with a U missed measured ones by 0.5 eV on average, and was about as often too wide as too narrow.", "r²SCAN+U can choose the wrong magnetic order, or give one to a crystal that really has none.", "With a U, an order of the d orbitals can distort a crystal far more than it really does."], "caution": "The crystal's structure or ground state is in some doubt; see the notes after the results.", "structure": {"cell": {"a": 4.9, "b": 4.533, "c": 11.703, "beta": 90.09}, "sites": [["Nb", "4e", 0.2459, 0.0044, 0.3275], ["V", "4e", 0.2524, 0.0005, 0.0654], ["O", "4e", 0.0723, 0.7428, 0.691], ["O", "4e", 0.0869, 0.735, 0.4375], ["O", "4e", 0.4183, 0.2476, 0.4377], ["O", "4e", 0.4249, 0.2166, 0.192]], "relaxed_in": "r²SCAN+U (U = 1 eV on V)", "starting_structure": "a calculated one from the Materials Project"}, "values": {"refractive_index_at_long_wavelengths": 2.44, "electronic_permittivity": 5.97, "refractive_index_at_589_nm": 2.63, "refractive_index_at_589_nm_by_polarisation": {"at 40° from c": 2.56, "along b": 2.62, "at 40° from a": 2.7}, "birefringence_at_long_wavelengths": 0.085, "birefringence_at_589_nm": 0.138, "abbe_number": null, "onset_of_direct_absorption_at_1_per_μm_eV": 2.55, "onset_above_band_gap_eV": 0.05, "onset_of_direct_absorption_at_10_per_μm_eV": 2.76, "direct_absorption_at_589_nm_per_μm": 0, "efficiency_of_an_ideal_solar_cell_0.5_μm_thick_by_direct_absorption_percent": 11.5}, "ground_state": {"method": "r²SCAN+U", "program": "dft", "energy_above_hull_meV_per_atom": 19, "magnetic_order": "antiferromagnetic"}, "notes_on_the_results": {"notes": ["Every transition is moved up by 1.24 eV, which makes the least direct gap 2.51 eV, as in HSE06. That is also its band gap, to within 0.02 eV.", "The transition across r²SCAN+U's least direct gap is forbidden or nearly so: its Kane energy 2|p|²/m is under 0.01 eV. The first transition at that point whose mean Kane energy is 1 eV or more lies 2.89 eV higher.", "The polarisations' onsets lie close together: their spread, from where one reaches 1 per μm to where all do, is 0.04 eV.", "Up to 10 eV, the mean ε₂, smoothed, has peaks of 3.2 at 3.7 eV, 8.1 at 6.5 eV and 5.0 at 8.9 eV.", "The mean index rises by 0.3209 from 656 to 486 nm, for an Abbe number of 5.1, which doesn't count, since the crystal absorbs at or near those wavelengths.", "Sunlight (AM1.5G) offers 6.2 mA/cm² above the band gap of 2.50 eV, of which a film 500 nm thick on a mirror, with no reflection at its front, absorbs 5.7. With only the radiative loss of a perfect absorber with that gap, a film's efficiency would be 11.5%.", "The remaining notes are on the crystal's structure and ground state.", "The crystal's relaxation began in space group Pbcn with 24 atoms in the primitive cell, and didn't keep that symmetry.", "The crystal lies 19 meV per atom above another structure of this formula, one from OQMD in space group C2/m.", "Against the structure on which the magnetic orders were first compared, the lowest one's relaxation shifts atoms by up to 0.06 Å."]}, "run_times": {"this_property": ["HSE06 single point with band energies (48 atoms, 16 k-points, bands at 3 k-points, spin-polarised): 1.8 min on 32 vCPUs (AMD EPYC).", "r²SCAN+U single point with independent-particle optics, 2 runs (48 atoms, 96 k-points, spin-polarised): 4.8 min (1 k-point for the optics, 139 empty bands) and 94 min (202 empty bands) on 16 vCPUs (AMD EPYC).", "Together these used 27 vCPU-hours."]}}